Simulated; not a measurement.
{"formula": "SrAgAlF6", "space_group": "P-31c", "property": "large polarons", "method": {"name": "r²SCAN, by Fröhlich's model and Feynman's solution of it, from the band masses, the Born charges and the vibrations at Γ", "program": "dft", "known_error": "In our tests on six simple semiconductors and halides, the electrons' coupling lay within 20% of the value that follows from measurements in five (listed by Devreese, arXiv:cond-mat/0004497) and was half of it in CuCl (whose measured phonon we took from memory), and holes, edges of d or f bands and compounds of Pb, Bi or Po weren't tested."}, "notes": ["The remaining notes are on the crystal's structure and ground state.", "r²SCAN puts Cu's and Ag's filled d levels too high, so such a compound's gap is typically 1 to 2 eV too narrow, and can close."], "caution": "Some of these results are doubtful; see the notes after them.", "values": {"electron_frohlich_coupling": null, "electron_polaron_binding_meV": null, "electron_polaron_mass_m_e": null, "hole_frohlich_coupling": null, "hole_polaron_binding_meV": null, "hole_polaron_mass_m_e": null, "mean_longitudinal_polar_phonon_meV": null}, "structure": {"cell": {"a": 5.661, "c": 9.487}, "sites": [["Ag", "2c", "1/3", "2/3", 0.25], ["Sr", "2b", 0, 0, 0], ["Al", "2d", "2/3", "1/3", 0.25], ["F", "12i", 0.0791, 0.3972, 0.6395]], "relaxed_in": "r²SCAN", "starting_structure": "a calculated one from the Open Quantum Materials Database"}, "ground_state": {"method": "r²SCAN", "program": "dft", "energy_above_hull_meV_per_atom": 45, "magnetic_order": "none"}, "notes_on_the_results": {"notes": ["A vibration at Γ is imaginary, at 47i cm⁻¹, so the crystal would distort. That vibration's kinetic energy is 59% F and 34% Ag. The model can't be solved with that vibration. ε∞, which doesn't depend on the vibrations, is 2.16."]}, "run_times": {"this_property": ["r²SCAN DFPT Γ-point phonons, permittivity and Born charges with their ground state (18 atoms, 48 k-points, further k-points of its own for the field's response): 83 s on 16 vCPUs (Intel Xeon).", "r²SCAN single point with band energies (18 atoms, 48 k-points, bands at 56 k-points): 7 s on 16 vCPUs (Intel Xeon).", "Together these used 24 vCPU-minutes."]}}